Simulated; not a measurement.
{"film": "RuAl", "face": "RuAl(110)", "precursor": "RuO4", "co_reactants": ["AlH3(N(CH3)3)"], "about": "A calculated cycle of thermal atomic layer deposition (ALD), in growth on one face of the film itself, so it says nothing of nucleation on another material. Its values are calculated, and use a measurement only where they say so. The precursor and the process may never have been tried, and volatility wasn't calculated. * marks an adsorbed species, (g) a gas and (s) a solid. Formulas show which atoms are joined, and no multiple bonds.", "caveat": "In rev-vdW-DF2's tests of this slab with Cl, CO and an adatom, a finer k-mesh than the energies' moved an energy of adsorption by up to 0.007 eV (0.4%), a wider cell (where the site was the same) by 0.01 eV (0.6%), and more held layers by 0.05 eV (2.7%), where the percentages are of those energies' mean size. The clean slab has no moment in rev-vdW-DF2, but r²SCAN+rVV10 has a magnetic state that is 1 meV an atom lower, which isn't used.", "series": ["Thermal ALD on RuAl(110) with AlH3(N(CH3)3), in which the metal's precursor changes", "Thermal ALD on RuAl(110) from RuO4, in which the co-reactant changes", "Thermal ALD from RuO4 and AlH3(N(CH3)3), in which the film or its face changes"], "conditions": "RuO4 at 10 Pa for 2 s, then AlH3(N(CH3)3) at 100 Pa for 10 s, each followed by 5 s in vacuum.", "method": {"slab": "The slab was cut from the crystal at rev-vdW-DF2's lattice (a = 2.993 Å), and is 6.3 Å thick, with its lowest 50% of atoms held and Al and Ru outermost. In rev-vdW-DF2 its surface energy is 42% above that of the lowest face that was tried, (100), at chemical potentials midway between those of the film's equilibria with its two neighbouring solids.", "dft": "Plane-wave PAW DFT in our DFT code. Each adsorbed fragment and each step was calculated alone on a slab about 11 to 14 Å wide. Learned potentials proposed poses and paths, and rev-vdW-DF2 gave the structures and the adsorbates' harmonic vibrations. r²SCAN+rVV10, optB88-vdW and RPBE are single points on those. optB88-vdW is close kin to rev-vdW-DF2, so their agreement shows little. RPBE has no dispersion, and can leave a molecule unbound on those structures, which acts as a false barrier to its landing, so its kinetics means little for bulky precursors. r²SCAN+rVV10 would make this slab a magnet, so for states with a moment it ran without spin, and rev-vdW-DF2's change with spin was added. ", "network": "The steps were listed by rule: the loss of each ligand, the scissions of small fragments, chosen transfers of H and of ligands, and the ways to volatile products. A step outside that list may be faster. A metal complex or silane that any of our cycles doses is taken only in the pose in which it lands, even where a step makes it on the face. Some have a form that is lower by 0.2 to about 2 eV, so such a step can be far too slow. A larger ligand breaks down only by the one or two routes that a rough search with the learned potential PET-MAD found easiest, and takes H in one order. That choice matters: for one Ru precursor, adding other cycles' carbon fragments cut the growth 7 to 600 times, and the precursor's own deposition thousands of times. The co-reactant by itself runs on all this cycle's steps, which depend on the precursor's ligands, so its own deposit, and whether growth counts as self-limited, can differ greatly between cycles on one face.", "rates": "Harmonic transition-state theory, on the adsorbates' own modes less a saddle's lowest, with those under 50 cm⁻¹ raised to that, and ideal gases with their full entropy. There's no tunnelling, and equivalent paths count once. Diffusion and a molecule's landing in its adsorbed state are assumed to have no barrier. An atom joins or leaves a solid, with no barrier, as a bare adatom. On a flat face a lone one usually lies well above the solid, so the last ligand may leave more easily at a real step or island. A metal atom can also do so with one of the face's O, as at a kink, and in a further run with one halogen. Either can give etching, which may or may not be real. Where DFT's layers of a compound film's own elements, or of Al or Zn, gather into islands, atoms also pass straight between those and the solids, which can speed etching as well as growth, though a step's values are a lone adatom's. Other atoms first have to leave theirs.", "simulation": "Our own mean-field rate equations, with 15 sites a nm² and nothing fitted to measurements, ran from the clean face for up to 100 cycles. Residues can go on building up for thousands, so even a growth that isn't marked as still changing may later fall, or stop. By-products never return, one with a metal, Si or B but no C or H leaves no faster than its vapour pressure in that functional allows (where it isn't also a reactant, and the calculated solids and 100 Pa of O2 can make it up; RPBE's is often many powers of ten above the others', and can give false etching), and the face keeps its structure. In a cycle, residues stay on top and block the face, and a solid that their chemical potentials favour is only noted. The precursor was also run by itself, on the steps that all its cycles on this face share, and once more with its metal's carbides, nitrides, oxides and phosphides free to grow and one atomic layer of the film within reach. Any carbon of its own can also become graphite, with no barrier, in a third such run, and in no other. In those three its own O, and its N except on a nitride, are crowded as its other fragments are. No other solid has a surface of its own, so the model can miss the growth of an oxide that ends a real window. The cycles ended sooner only where they repeated exactly, or were very slow to integrate. Any others are marked as still changing if their deposit varied by over 5% plus 0.005 atoms a nm² in the last 30, unless they swing. A swing's mean can depend on the time steps. The metal and each calculated compound of the film's two elements can grow, with no barrier to nucleation or to mixing, though a bare metal atom reaches a compound only through its pure solid, and one atomic layer of the earlier film can react in each cycle, or in the whole of a reactant's run by itself. Many windows rest on that depth. Bare foreign adatoms that are under 1e-20 a site name no solid, unless the face also holds islands of them, or bare carbon chains.", "crowding": "A fragment's binding weakens as in DFT's layers of it, or of one with the same two or more atoms other than H, and steeply beyond the densest, which a small cell can make too sharp for a large ligand. Any other, and NH3, is raised by the layer's spreading pressure times its van der Waals footprint, and if it's volatile by at most its binding. Any attraction in DFT's layers is left out, unless single atoms gather into islands. A gas with a calculated vapour pressure counts as volatile above 1e-4 Pa, a sharp switch that can itself start or stop the growth. Only this cycle's own layers lend their curves, so another cycle on this face may crowd the same fragment differently. A molecule that may lie on top of the layer takes almost no room, so one that evaporates slowly can pile up past a layer. A metal complex's saddle is raised as its reactants are, and any other by the mean of its two sides. There are no hydrogen bonds between unlike species, so NH3 and H2O are hindered too much. In 5678 of our rev-vdW-DF2 calculations of a fragment or a saddle in a layer of another, made after this rule was chosen, the mean rise was 0.52 eV, and 0.80 eV by this rule, whose mean error was 0.50 eV (77% of the rises' mean size). 40% of those layers were of O, CO, Cl or F, and 75% on pure metals. A full layer can jam, since a step's products need their whole size in it, which can give a false lack of growth. Growth can be very sensitive to those sizes: making one residue 7% smaller cut one cycle's a hundredfold, and giving fragments that differ only in H their own sizes, in place of one, moved some onsets by over 200 K, in several functionals alike. The model also assumes that H crowds only H, that bare metal atoms crowd only each other, that a co-reactant's own O, N, halogen, Si, B, Al or Zn species crowd only each other (but for O beside a halide or oxide precursor), and that all the rest crowd each other. In DFT's layers those groups do crowd each other. The assumption stands in for a real layer's defects and for reactions on top of it, so the groups' amounts can add up to more than a real face holds. One further run has a single group. Where a layer was calculated in two cells, and its lone fragment binds more strongly in the wider one than in the narrower, that gain is left out, as is any smaller repulsion. Once off its Al, the alane's amine is crowded with the precursor's residues, on its own layer's curve, but is raised by at most its binding."}, "checks_against_measurements": ["This model missed our pass mark against published processes (70% of each outcome right, and temperatures within 50 K, better than guessing their median and 75% in order). So did an earlier version, whose cases guided its changes. It ran at its own doses, on flat faces, and is fitted to no case, but wasn't built blind to any. Growth counted, self-limited or not, at any temperature that the paper tried, unless one foreign solid stayed favoured. The figures are rev-vdW-DF2's. Its new cases are too few for a pass. Of 6 processes that grew the metal, it grew it in 3, but all of those are just old cases with one more dose. In 6 that grew an oxide or a nitride, it grew no metal, but nothing else either. For 7 precursors, its temperatures of decomposition were a mean 219 K from the published ones (42% of the absolute temperature; +162 K with its sign), or 120 K (23%; +40 K) if their carbon can become graphite, against 85 K for guessing their median. Many of the published ones are only upper bounds, and one is disputed. On the old cases, which are no test of the changes, it grew the metal in 19 of the 24 that did (RPBE in 4, and rev-vdW-DF2 in 2 if every adsorbate crowds every other), and wrongly in 3 of the 11 that didn't. It was off by 78 K (16%; +58 K) in 18 lowest reported temperatures of growth, against 47 K for guessing, and by 267 K (50%; +255 K) in 8 of decomposition, or 126 K (24%; +37 K) with graphite, against 86 K. Temperatures outside 50 to 650 °C count as those ends, and without graphite 9 of the 15 precursors didn't decompose below 650 °C. Most of the processes that grew the metal burn the ligands of Ru, Rh or Ir, and none confirms the model's growth from a chloride, or of a silicide or an aluminide.", "The model also missed our pass mark on published processes for Co, Cu, Ni, Pt, W and four nitrides, with no silicide or aluminide among them. They were listed beforehand, but the model was then changed after runs on closely related cycles, and a few weren't calculated. In rev-vdW-DF2 it grew the metal in 13 of 15 that did (7 if every adsorbate crowds every other, and 4 in RPBE), though two of those were only a Cu precursor's own decomposition. The count stayed at 13 until more of nitrogen's steps were added, which made it 14, but that came after these results had been seen, so the gain is no test. It grew the metal in just 2 of 12 more that had been set aside as poorer tests. It grew a conducting nitride in 2 of 10 that did, and only from 450 °C. Of 28 that gave an oxide, another nitride or nothing, it wrongly grew the conductor in 11 (4 with that crowding), and nothing in 14. With O₂ or O₃ as the only co-reactant, all 12 processes of Co, Cu, Ni and W really gave oxides, but it gave the metal in 7. It was off by a mean 122 K (23% of the absolute temperature; +89 K with its sign) in 11 lowest reported temperatures of growth, most of all on the nitrides, against 79 K for guessing their median. In 11 temperatures of decomposition, many only bounds and none on Cu or Ni, it was off by 264 K (51%; +264 K), or 135 K (26%; +84 K) with graphite, against 66 K. Those figures count as 650 °C the 2 that didn't grow below that, and the 7 that didn't decompose (1 with graphite).", "Against the tabulated enthalpies of 26 whole reactions of 12 precursors (halides, carbonyls and RuO₄), for each molecule of precursor, the mean absolute error was 1.57 eV (47% of the mean size) in rev-vdW-DF2, 1.59 (47%) in r²SCAN+rVV10, 1.94 (57%) in optB88-vdW and 1.76 (52%) in RPBE. Every one was too far uphill in every method, so the methods' spread doesn't show this error. VASP repeated three of them in all but RPBE, and was a further 0.05 to 0.36 eV uphill (2% to 13% of the error). In rev-vdW-DF2, 93 differences between them of over 0.3 eV (5.1 on average) were 15% off, and 95% had the right sign. So rev-vdW-DF2 missed our pass mark (0.5 eV and 15%). For 3 that burn two precursors' ligands, the mean absolute error was 5.53 eV (8.9% of the mean size) in rev-vdW-DF2, 4.46 (7.1%) in r²SCAN+rVV10, 5.67 (9.1%) in optB88-vdW and 4.88 (7.8%) in RPBE. So rev-vdW-DF2 missed our pass mark (the same).", "Against 15 barriers of small molecules on Ru, Rh, Ir and NiAl, derived from measurements (three are those of functionals that match molecular beams, one of them RPBE), the mean absolute error was 0.41 eV (46% of the mean size) in rev-vdW-DF2, 0.50 (55%) in r²SCAN+rVV10, 0.35 (39%) in optB88-vdW and 0.16 (18%) in RPBE. On average rev-vdW-DF2 put the 7 from the gas 0.56 eV (77%) too low, the 5 splittings on the surface 0.29 eV (31%) too low and the 3 recombinations 0.28 eV (22%) too high. In rev-vdW-DF2, 29 differences between them of over 0.2 eV (0.87 on average) were 58% off, and 86% had the right sign. So rev-vdW-DF2 missed our pass mark (0.2 eV and 25%, with differences under 50% off and 85% right in sign). RPBE met it. Trends between faces are barely tested. No measured case had a halogen, a precursor or a large ligand, or was on Mo or a silicide.", "Against 9 binding energies of H, O and small molecules on Ru, Rh and Ir, derived from measurements, the mean absolute error was 0.33 eV (29% of the mean size) in rev-vdW-DF2, 0.49 (43%) in r²SCAN+rVV10, 0.33 (29%) in optB88-vdW and 0.29 (25%) in RPBE. In rev-vdW-DF2, all of them were too strong. RPBE's error is mostly that of NH₃ and two alkanes, which it binds too weakly or not at all. In rev-vdW-DF2, 7 differences between them of over 0.2 eV (0.61 on average) were 25% off, and 100% had the right sign. So rev-vdW-DF2 missed our pass mark (0.2 eV and 25%, with differences under 50% off and 85% right in sign). Trends between faces are barely tested. No measured case had a halogen, a precursor or a large ligand, or was on Mo or a compound."], "this_network": {"fragments": 76, "steps": {"with a saddle": 119, "with no saddle on their lowest proposed path": 1, "with an estimated top": 2, "dropped, since a fragment of theirs falls apart by itself": 1}, "layers": 19}, "how_steps_are_given": "Each functional's list is the reaction energy and the barrier (electronic, in eV), and log10 of the rate constant per second at 200, 300 and 400 °C. All are for the bare face, and count from reactants that lie apart, so crowding changes them. A rate is the constant times each reactant's coverage, and a landing's is for one site at its dose's pressure. The bonds and the prefactor are rev-vdW-DF2's, and the prefactor goes with the electronic barrier at 300 °C. The lists of fastest steps rank only scissions, chosen transfers and desorption, and not additions or most other reverse steps, which may be faster.", "cycle": {"simulation": "rev-vdW-DF2's at 225 °C", "outcome": "the cycles deposit an excess of the co-reactant's metal, off the film's composition, with solid Al2O3 favoured; the co-reactant by itself, from the clean face, goes on depositing its own metal", "its last cycle's balance for each Ru atom, to two figures, without traces but with side reactions, which an endless supply of gas can make huge": "1.8e+06 AlH3(N(CH3)3)(g) + RuO4(g) → 0.093 Ru4Al13(s) + 0.62 RuAl6(s) + 1.8e+06 Al(s) + 1.8e+06 N(CH3)3(g) + 2.8e+06 H2(g) + 4 H2O(g)", "route": "One closed route along that cycle's net flows, for one unit of RuAl6. Others run beside it, so its net reaction needn't be the balance.", "net": {"reaction": "6 AlH3(N(CH3)3)(g) + RuO4(g) → RuAl6(s) + 6 N(CH3)3(g) + 5 H2(g) + 4 H2O(g)", "electronic energy, and free energy at 200, 300 and 400 °C with each gas at 1 bar, in eV": {"rev-vdW-DF2": [-8.51, -12.95, -13.94, -14.94], "r²SCAN+rVV10": [-9.37, -13.8, -14.8, -15.8], "optB88-vdW": [-7.07, -11.51, -12.51, -13.51], "RPBE": [-9.44, -13.87, -14.87, -15.87]}, "agreement": "The functionals agree on the sign at 300 °C, where they differ by up to 2.36 eV, or 17% of its mean size.", "by_other_methods": {"about": "Enthalpy at 298 K, partly from measurement. The gases and the solid's free atoms are in each method, in Gaussians, with rev-vdW-DF2's vibrations. The atoms condense by their elements' measured enthalpies of sublimation (CRC Handbook, 2000), and a compound forms from its elements in rev-vdW-DF2. It has no spin–orbit coupling, whose lowering of a heavy atom would put deposition further downhill. No rate or simulation uses it. Against the tabulated enthalpies of 12 reductions of gaseous halides and oxides by H₂, the mean absolute error was 0.46 eV (20% of the mean size) in ωB97M-V, 0.55 (23%) in ωB97M(2) and 0.35 (15%) in CCSD(T). So ωB97M-V missed our pass mark (0.5 eV and 15%). On the 26 reactions by which the slabs' methods were checked, the mean absolute error was 0.72 eV (21% of the mean size) in ωB97M-V, 0.85 (25%) in ωB97M(2) and 0.32 (9.4%) in CCSD(T). On the 3 that burn ligands, the mean absolute error was 1.68 eV (2.7% of the mean size) in ωB97M-V, 1.68 (2.7%) in ωB97M(2) and 0.32 (2.1%) in CCSD(T) (on the 1 that gave a value). No scored case had Rh or Ir.", "enthalpy_at_25_°C_eV": {"CCSD(T)": -9.52, "ωB97M-V": -10.88, "ωB97M(2)": -8.48}}}, "doses": [{"dose": "RuO4", "sum": "RuO4(g) + 6 Al* → RuAl6(s) + 4 O*", "steps": [{"step": "RuO4(g) → RuO4*", "rev-vdW-DF2": [-6.36, 0.0, 3.8, 3.8, 3.7], "r²SCAN+rVV10": [-7.05, 0.0, 3.8, 3.8, 3.7], "optB88-vdW": [-6.66, 0.0, 3.8, 3.8, 3.7], "RPBE": [-4.11, 0.0, 3.8, 3.8, 3.7]}, {"step": "RuO4* → RuO3* + O*, with no saddle by assumption", "note": "Many starts of RuO4* fell apart as they relaxed on the learned potential PET-MAD, so the simulation lets it split and rejoin with no saddle, beside any path that has one. DFT didn't test that.", "reaction_energy_eV": {"rev-vdW-DF2": -0.13, "r²SCAN+rVV10": -0.18, "optB88-vdW": 0.01, "RPBE": -0.53}}, {"step": "RuO3* → RuO2* + O*", "note": "Its lowest proposed path had no saddle. Any further barrier is the height of a pose on that path over the lowest one.", "rev-vdW-DF2": [-0.71, 8.4, 9.1, 9.6], "r²SCAN+rVV10": [-0.92, 0.09, 11.4, 11.5, 11.6], "optB88-vdW": [-0.73, 0.35, 8.6, 9.2, 9.7], "RPBE": [-0.35, 0.61, 5.9, 7.0, 7.7], "log10_prefactor": 12.3}, {"step": "RuO2* → RuO* + O*", "rev-vdW-DF2": [-0.22, 0.32, 9.8, 10.4, 10.8], "r²SCAN+rVV10": [-0.18, 0.42, 8.8, 9.5, 10.1], "optB88-vdW": [-0.14, 0.3, 9.9, 10.5, 10.9], "RPBE": [-0.54, 0.14, 11.7, 12.0, 12.2], "bonds_at_the_saddle": "Ru–O 3.00 Å", "log10_prefactor": 13.2}, {"step": "RuO* → Ru(s) + O*, as at a kink, with no saddle by assumption", "reaction_energy_eV": {"rev-vdW-DF2": -2.07, "r²SCAN+rVV10": -2.3, "optB88-vdW": -2.05, "RPBE": -1.58}}, {"step": "1/6 Ru(s) + Al* → 1/6 RuAl6(s)", "times": "6", "reaction_energy_eV": {"rev-vdW-DF2": 0.51, "r²SCAN+rVV10": 0.47, "optB88-vdW": 0.54, "RPBE": 0.26}}]}, {"dose": "AlH3(N(CH3)3)", "sum": "6 AlH3(N(CH3)3)(g) + 4 O* → 6 Al* + 6 N(CH3)3(g) + 5 H2(g) + 4 H2O(g)", "steps": [{"step": "AlH3(N(CH3)3)(g) → AlH3(N(CH3)3)*", "times": "6", "rev-vdW-DF2": [-3.71, 0.0, 4.9, 4.9, 4.9], "r²SCAN+rVV10": [-4.13, 0.0, 4.9, 4.9, 4.9], "optB88-vdW": [-3.58, 0.0, 4.9, 4.9, 4.9], "RPBE": [-2.74, 0.0, 4.9, 4.9, 4.9]}, {"step": "AlH3(N(CH3)3)* → AlH3* + N(CH3)3*", "times": "6", "rev-vdW-DF2": [0.11, 0.72, 6.9, 8.1, 9.0], "r²SCAN+rVV10": [0.08, 0.74, 6.6, 7.9, 8.8], "optB88-vdW": [0.15, 0.71, 6.9, 8.2, 9.0], "RPBE": [0.31, 0.67, 7.4, 8.5, 9.3], "bonds_at_the_saddle": "Al–N 3.63 Å", "log10_prefactor": 14.4}, {"step": "N(CH3)3* → N(CH3)3(g)", "times": "6", "rev-vdW-DF2": [1.11, 1.11, 6.0, 7.9, 9.1], "r²SCAN+rVV10": [1.25, 1.25, 4.5, 6.6, 8.1], "optB88-vdW": [1.16, 1.16, 5.5, 7.4, 8.7], "RPBE": [0.13, 0.13, 13.0, 13.1, 13.1], "log10_prefactor": 17.7}, {"step": "AlH3* → AlH2* + H*", "times": "6", "rev-vdW-DF2": [0.04, 0.04, 12.3, 12.4, 12.6], "r²SCAN+rVV10": [0.02, 0.04, 12.6, 12.7, 12.8], "optB88-vdW": [0.05, 0.05, 12.2, 12.4, 12.5], "RPBE": [0.07, 0.07, 12.0, 12.2, 12.3], "bonds_at_the_saddle": "Al–H 2.45 Å", "log10_prefactor": 12.8}, {"step": "AlH2* → AlH* + H*", "times": "6", "rev-vdW-DF2": [-0.13, 0.06, 12.9, 13.0, 13.0], "r²SCAN+rVV10": [-0.18, 0.06, 12.8, 12.9, 13.0], "optB88-vdW": [-0.05, 0.07, 12.8, 12.9, 12.9], "RPBE": [0.01, 0.07, 12.8, 12.9, 13.0], "bonds_at_the_saddle": "Al–H 2.51 Å", "log10_prefactor": 13.5}, {"step": "AlH* → Al* + H*", "times": "6", "rev-vdW-DF2": [-0.24, 0.02, 13.0, 13.1, 13.1], "r²SCAN+rVV10": [-0.27, 0.02, 13.0, 13.1, 13.1], "optB88-vdW": [-0.23, 0.03, 13.0, 13.1, 13.1], "RPBE": [-0.21, 0.02, 13.0, 13.1, 13.1], "bonds_at_the_saddle": "Al–H 2.25 Å", "log10_prefactor": 13.2}, {"step": "2 H* → H2*", "times": "5", "rev-vdW-DF2": [0.52, 0.54, 7.8, 8.9, 9.7], "r²SCAN+rVV10": [0.66, 0.67, 6.3, 7.7, 8.7], "optB88-vdW": [0.5, 0.53, 8.0, 9.1, 9.9], "RPBE": [0.49, 0.51, 8.1, 9.2, 10.0], "bonds_at_the_saddle": "H–H 1.18 Å", "log10_prefactor": 13.7}, {"step": "H2* → H2(g)", "times": "5", "rev-vdW-DF2": [0.78, 0.78, 6.4, 7.8, 8.7], "r²SCAN+rVV10": [0.94, 0.94, 4.7, 6.4, 7.5], "optB88-vdW": [0.69, 0.69, 7.4, 8.6, 9.4], "RPBE": [0.56, 0.56, 8.7, 9.7, 10.4], "log10_prefactor": 14.7}, {"step": "H* + O* → OH*", "times": "8", "rev-vdW-DF2": [0.62, 1.42, -1.4, 1.2, 3.0], "r²SCAN+rVV10": [0.8, 1.7, -4.4, -1.3, 0.9], "optB88-vdW": [0.59, 1.41, -1.3, 1.3, 3.1], "RPBE": [0.53, 1.4, -1.2, 1.4, 3.2], "bonds_at_the_saddle": "O–H 1.39 Å", "log10_prefactor": 13.7}, {"step": "2 OH* → H2O* + O*", "times": "4", "rev-vdW-DF2": [0.3, 0.6, 6.7, 7.7, 8.3], "r²SCAN+rVV10": [0.21, 0.52, 7.6, 8.4, 8.9], "optB88-vdW": [0.34, 0.64, 6.4, 7.4, 8.1], "RPBE": [0.1, 0.58, 7.0, 7.9, 8.5], "bonds_at_the_saddle": "O–H 1.19 Å, H–O 1.27 Å", "log10_prefactor": 13.0}, {"step": "H2O* → H2O(g)", "times": "4", "rev-vdW-DF2": [0.54, 0.54, 9.8, 10.6, 11.1], "r²SCAN+rVV10": [0.66, 0.66, 8.5, 9.5, 10.2], "optB88-vdW": [0.53, 0.53, 9.8, 10.6, 11.1], "RPBE": [0.18, 0.18, 13.0, 13.1, 13.1], "log10_prefactor": 15.3}]}]}, "competing_reactions": {"fastest_steps_of_each_reactant_and_ligand": {"RuO4*": [{"step": "RuO4* → RuO3* + O*, with no saddle by assumption", "values": "as above"}, {"step": "RuO4* → RuO3* + O*", "note": "In DFT further bonds parted beyond its top.", "rev-vdW-DF2": [-0.13, 0.34, 10.1, 10.7, 11.2], "r²SCAN+rVV10": [-0.18, 0.35, 9.9, 10.6, 11.0], "optB88-vdW": [0.01, 0.3, 10.4, 11.0, 11.4], "RPBE": [-0.53, 0.25, 11.0, 11.4, 11.8], "bonds_at_the_saddle": "Ru–O 2.59 Å", "log10_prefactor": 13.7}, {"step": "RuO4* → RuO4(g)", "rev-vdW-DF2": [6.36, 6.36, -49.8, -38.1, -29.9], "r²SCAN+rVV10": [7.05, 7.05, -57.2, -44.2, -35.1], "optB88-vdW": [6.66, 6.66, -53.0, -40.7, -32.1], "RPBE": [4.11, 4.11, -25.9, -18.3, -13.1], "log10_prefactor": 17.8}], "AlH3(N(CH3)3)*": [{"step": "AlH3(N(CH3)3)* → AlH2(N(CH3)3)* + H*", "rev-vdW-DF2": [-0.33, 0.07, 12.9, 13.0, 13.0], "r²SCAN+rVV10": [-0.51, 0.07, 12.8, 12.9, 13.0], "optB88-vdW": [-0.22, 0.09, 12.7, 12.8, 12.9], "RPBE": [-0.31, 0.08, 12.8, 12.9, 13.0], "bonds_at_the_saddle": "Al–H 2.48 Å", "log10_prefactor": 13.6}, {"step": "AlH3(N(CH3)3)* → AlH3* + N(CH3)3*", "values": "as above"}, {"step": "AlH3(N(CH3)3)* → AlH3(N(CH3)3)(g)", "rev-vdW-DF2": [3.71, 3.71, -21.8, -15.1, -10.4], "r²SCAN+rVV10": [4.13, 4.13, -26.4, -18.8, -13.6], "optB88-vdW": [3.58, 3.58, -20.4, -13.9, -9.4], "RPBE": [2.74, 2.74, -11.5, -6.5, -3.1], "log10_prefactor": 17.5}], "N(CH3)3*": [{"step": "N(CH3)3* → CH3N(CH2)CH3* + H*", "rev-vdW-DF2": [-0.24, 0.6, 7.7, 8.6, 9.2], "r²SCAN+rVV10": [-0.4, 0.58, 7.8, 8.7, 9.3], "optB88-vdW": [-0.07, 0.71, 6.5, 7.6, 8.3], "RPBE": [-0.03, 0.77, 5.9, 7.1, 7.9], "bonds_at_the_saddle": "C–H 1.50 Å", "log10_prefactor": 13.8}, {"step": "N(CH3)3* → N(CH3)3(g)", "values": "as above"}]}, "the_precursor_alone": {"about": "One dose and purge of the precursor on the clean face at 400 °C, in rev-vdW-DF2's simulation.", "gases_given_off_less_taken_up_per_nm2": {"RuO4(g)": -5.4, "RuO3(g)": 0.018}, "left_on_each_nm2": {"O*": 16, "AlO*": 5.5, "Al*": 0.14}, "one_of_its_routes": "RuO4(g) → Ru(s) + 4 O*", "steps": [{"step": "RuO4(g) → RuO4*", "values": "as above"}, {"step": "RuO4* → RuO3* + O*, with no saddle by assumption", "values": "as above"}, {"step": "RuO3* → RuO2* + O*", "values": "as above"}, {"step": "RuO2* → RuO* + O*", "values": "as above"}, {"step": "RuO* → Ru(s) + O*, as at a kink, with no saddle by assumption", "values": "as above"}]}, "by_thermodynamics": {"about": "Each reactant's most favourable overall reaction by itself or with the film, whatever its rate, among the calculated solids and this network's gases, by rev-vdW-DF2's free energy at 300 °C.", "RuO4": {"reaction": "8/3 RuAl(s) + RuO4(g) → 4/3 Al2O3(s) + 11/3 Ru(s)", "electronic energy, and free energy at 200, 300 and 400 °C with each gas at 1 bar, in eV": {"rev-vdW-DF2": [-14.75, -13.43, -13.17, -12.92], "r²SCAN+rVV10": [-15.98, -14.67, -14.41, -14.16], "optB88-vdW": [-15.32, -14.0, -13.75, -13.49], "RPBE": [-11.59, -10.28, -10.02, -9.76]}, "agreement": "The functionals agree on the sign at 300 °C, where they differ by up to 4.39 eV, or 34% of its mean size."}, "AlH3(N(CH3)3)": {"reaction": "AlH3(N(CH3)3)(g) → AlN(s) + 3 CH4(g)", "electronic energy, and free energy at 200, 300 and 400 °C with each gas at 1 bar, in eV": {"rev-vdW-DF2": [-4.87, -5.97, -6.21, -6.44], "r²SCAN+rVV10": [-5.29, -6.39, -6.63, -6.86], "optB88-vdW": [-4.94, -6.04, -6.27, -6.5], "RPBE": [-4.98, -6.09, -6.32, -6.55]}, "agreement": "The functionals agree on the sign at 300 °C, where they differ by up to 0.42 eV, or 7% of its mean size."}}, "decomposition_in_the_gas": {"method": "Single points in Gaussian bases in our DFT code, on PBE0-D3(BJ) structures, for the single steps that a search with the learned potential OrbMol-v2 found likeliest. Saddles have transition-state theory's rates, and bonds that break without one a ceiling, from rejoining at every collision. The rates are for 10 Pa of the vapour in 100 Pa of N2, and are forward ones alone, so less is lost where the products rejoin. Surfaces, chains and routes of several steps aren't counted, and can be far faster. Against 5 measured rates of silanes' and aluminium alkyls' eliminations at high pressure, the rates were off by a mean factor of 18.1 in ωB97M-V, 19.8 in PBE0-D3(BJ) and 86.0 in r²SCAN-D4. As free-energy barriers, in ωB97M-V, 8 differences between them of over 0.2 eV (0.68 on average) were 29% off, and 100% had the right sign. So ωB97M-V missed our pass mark (tenfold, with differences under 50% off and 85% right in sign). No transition metal's rate was checked, nor the slowing at low pressure. These rates aren't in the simulation.", "RuO4": {"fastest_at_400_°C": "RuO4 → RuO3 + O", "doubts": ["Some of these results are doubtful; see the notes after them."], "log10 of a ceiling on the calculated channels' forward rate per second at 200, 300 and 400 °C": {"ωB97M-V": [-20.2, -14.3, -10.3], "PBE0-D3(BJ)": [-25.2, -18.4, -13.7], "r²SCAN-D4": [-33.4, -25.1, -19.3], "ωB97M(2)": [-27.5, -20.3, -15.3], "CCSD(T)": [-25.0, -18.2, -13.6]}, "notes_on_the_results": {"doubts": ["The total lacks RuO4 → RuO2 + O2, which has no rate but may be faster."]}}, "AlH3(N(CH3)3)": {"fastest_at_400_°C": "AlH3(N(CH3)3) → AlH3 + N(CH3)3", "log10 of a ceiling on the calculated channels' forward rate per second at 200, 300 and 400 °C": {"ωB97M-V": [2.3, 4.2, 5.3], "PBE0-D3(BJ)": [2.3, 4.2, 5.3], "r²SCAN-D4": [2.0, 4.1, 5.2], "ωB97M(2)": [2.2, 4.2, 5.3], "CCSD(T)": [2.1, 4.1, 5.3]}}}}, "simulated_growth": {"about": "Simulated every 25 °C. Growth is the metal's atoms a nm² in the last cycle, and counts from 0.15. It's unlimited, as in chemical vapour deposition, if it's over 30 or if a dose of the precursor by itself still deposits over a quarter as much after 200 to 1,900 s of it, on the shared steps, which lack any traps or routes that this cycle's add. That deposit may then still be changing, by tenfold or more. What one reactant deposits otherwise is named at about that share, and etching is a net loss of the metal. Such rates assume an endless supply of gas. Self-limited growth needn't be saturated, since the cycle may clear the residues that stop a reactant by itself. A window is where growth is self-limited, the metal's share of the deposit is within 9 at.% of the film's, the precursor doesn't go on depositing with its residues, and no foreign solid is named. One is named only if it's favoured at the end of every dose (in unlimited growth, of the precursor's), among the elements and the incomplete set of compounds, nearly all binary, that were calculated. The face also has to hold over one atom a nm² of each of its foreign elements, even if only in whole ligands, so a solid may be favoured within a window too. Of several, the one that gains most for each of its atoms is named, though another may be more stable. All four functionals put every checked deposition from a halide, a carbonyl or RuO4 too far uphill, by about half of its enthalpy's mean size, so a lack of growth, or etching, may be false even where they agree.", "doubt": "RuO3 leaves as fast as its vapour pressure in the model allows at 425 to 450 °C in rev-vdW-DF2; 625 to 650 °C in r²SCAN+rVV10; 450 to 475 and 525 °C in optB88-vdW. That rate is an upper bound, and the pressure can be several powers of ten off, so any etching, onset or end of growth there is unsure. In rev-vdW-DF2 at 300 to 400 °C a dose converts or removes nearly all of the main solid in the one layer within reach, so with a deeper reach it might go on. Near or below the simulated amounts of O*, DFT's layers rebuild the face or react, so their saturation is unsure, and a real face may go on reacting.", "rev-vdW-DF2": {"outcomes": {"50 to 200 °C": "the cycles deposit an excess of the co-reactant's metal, with solid Al2O3 favoured; the co-reactant by itself, from the clean face, goes on depositing its own metal", "225 to 275 °C": "the cycles deposit an excess of the co-reactant's metal, off the film's composition, with solid Al2O3 favoured; the co-reactant by itself, from the clean face, goes on depositing its own metal", "300 to 325 °C": "the cycles deposit an excess of the co-reactant's metal, off the film's composition, with solid Al2O3 favoured; a dose converts or removes nearly all of the main solid within reach, so the amounts may depend on that assumed depth; the co-reactant by itself, from the clean face, goes on depositing its own metal", "350 to 650 °C": "the cycles deposit an excess of the co-reactant's metal, off the film's composition; a dose converts or removes nearly all of the main solid within reach, so the amounts may depend on that assumed depth; the co-reactant by itself, from the clean face, goes on depositing its own metal"}, "°C": [100, 150, 200, 250, 300, 350, 400], "Ru in a cycle": [0, 0, 0.15, 1.4, 4.3, 5.9, 6.0], "Al in a cycle": [19, 150, 68000, 2900000, 10000000, 11000000, 11000000], "Ru from the precursor alone": [0, 0, 0.016, 0, 0, 0, 0], "atoms from AlH3(N(CH3)3) alone, in one dose after a long exposure of the clean face": [3400000, 9800000, 11000000, 12000000, 12000000, 11000000, 11000000], "still_changing_in_the_last_cycle": "200 °C"}, "r²SCAN+rVV10": {"outcomes": {"50 to 200 °C": "the cycles deposit an excess of the co-reactant's metal, with solid Al2O3 favoured; the co-reactant by itself, from the clean face, goes on depositing its own metal", "225 to 275 °C": "the cycles deposit an excess of the co-reactant's metal, off the film's composition, with solid Al2O3 favoured; the co-reactant by itself, from the clean face, goes on depositing its own metal", "300 to 350 °C": "the cycles deposit an excess of the co-reactant's metal, off the film's composition, with solid Al2O3 favoured; a dose converts or removes nearly all of the main solid within reach, so the amounts may depend on that assumed depth; the co-reactant by itself, from the clean face, goes on depositing its own metal", "375 to 575 °C": "the cycles deposit an excess of the co-reactant's metal, off the film's composition; a dose converts or removes nearly all of the main solid within reach, so the amounts may depend on that assumed depth; the co-reactant by itself, from the clean face, goes on depositing its own metal", "600 to 625 °C": "the cycles deposit an excess of the co-reactant's metal, off the film's composition, with solid C favoured; a dose converts or removes nearly all of the main solid within reach, so the amounts may depend on that assumed depth; the co-reactant by itself, from the clean face, goes on depositing its own metal", "650 °C": "the cycles deposit an excess of the co-reactant's metal, off the film's composition; a dose converts or removes nearly all of the main solid within reach, so the amounts may depend on that assumed depth; the co-reactant by itself, from the clean face, goes on depositing its own metal"}, "°C": [100, 150, 200, 250, 300, 350, 400], "Ru in a cycle": [0, 0, 0.1, 2.2, 3.9, 5.7, 5.8], "Al in a cycle": [9100, 43000, 2000000, 9800000, 11000000, 11000000, 11000000], "Ru from the precursor alone": [0, 0, 0, 0, 0, 0, 0], "atoms from AlH3(N(CH3)3) alone, in one dose after a long exposure of the clean face": [2100000, 9100000, 11000000, 12000000, 12000000, 11000000, 11000000], "still_changing_in_the_last_cycle": "175 to 200 °C"}, "optB88-vdW": {"outcomes": {"50 to 100 °C": "no growth of RuAl, with solid Al2O3 favoured; the co-reactant by itself, from the clean face, goes on depositing its own metal", "125 to 300 °C": "the cycles deposit an excess of the co-reactant's metal, with solid Al2O3 favoured; the co-reactant by itself, from the clean face, goes on depositing its own metal", "325 to 350 °C": "the cycles deposit an excess of the co-reactant's metal, off the film's composition, with solid Al2O3 favoured; the co-reactant by itself, from the clean face, goes on depositing its own metal", "375 to 400 °C": "the cycles deposit an excess of the co-reactant's metal, off the film's composition, with solid Al2O3 favoured; a dose converts or removes nearly all of the main solid within reach, so the amounts may depend on that assumed depth; the co-reactant by itself, from the clean face, goes on depositing its own metal", "425 °C": "the cycles deposit an excess of the co-reactant's metal, off the film's composition; a dose converts or removes nearly all of the main solid within reach, so the amounts may depend on that assumed depth; the co-reactant by itself, from the clean face, goes on depositing its own metal", "450 to 500 °C": "the cycles deposit an excess of the co-reactant's metal, off the film's composition, with solid C favoured; a dose converts or removes nearly all of the main solid within reach, so the amounts may depend on that assumed depth; the co-reactant by itself, from the clean face, goes on depositing its own metal", "525 to 650 °C": "the cycles deposit an excess of the co-reactant's metal, off the film's composition; a dose converts or removes nearly all of the main solid within reach, so the amounts may depend on that assumed depth; the co-reactant by itself, from the clean face, goes on depositing its own metal"}, "°C": [100, 150, 200, 250, 300, 350, 400], "Ru in a cycle": [0, 0, 0, 0, 0.14, 0.87, 5.5], "Al in a cycle": [0.44, 6.1, 110, 1800, 2100000, 7200000, 10000000], "Ru from the precursor alone": [0, 0, 0, 0, 0, 0, 0], "atoms from AlH3(N(CH3)3) alone, in one dose after a long exposure of the clean face": [4600000, 13000000, 13000000, 12000000, 12000000, 11000000, 11000000], "at_100_°C_where_the_cycles_give_no_growth": {"left_on_each_nm2": {"O*": 14, "Al*": 14, "AlO*": 5.5, "H*": 1.9}}}, "RPBE": {"outcomes": {"50 to 300 °C": "no growth of RuAl, with solid Al2O3 favoured; the co-reactant by itself, from the clean face, goes on depositing its own metal", "325 °C": "the cycles deposit an excess of the co-reactant's metal, with solid Al2O3 favoured; the co-reactant by itself, from the clean face, goes on depositing its own metal", "350 to 425 °C": "the cycles deposit an excess of the co-reactant's metal, off the film's composition, with solid Al2O3 favoured; the co-reactant by itself, from the clean face, goes on depositing its own metal", "450 to 475 °C": "the cycles deposit an excess of the co-reactant's metal, off the film's composition, with solid Al2O3 favoured; a dose converts or removes nearly all of the main solid within reach, so the amounts may depend on that assumed depth; the co-reactant by itself, from the clean face, goes on depositing its own metal", "500 to 650 °C": "the cycles deposit an excess of the co-reactant's metal, off the film's composition; a dose converts or removes nearly all of the main solid within reach, so the amounts may depend on that assumed depth; the co-reactant by itself, from the clean face, goes on depositing its own metal"}, "°C": [100, 150, 200, 250, 300, 350, 400], "Ru in a cycle": [0, 0, 0, 0, 0, 0.41, 0.59], "Al in a cycle": [0, 0.0086, 0.044, 0.18, 0.69, 4800000, 9400000], "Ru from the precursor alone": [0, 0, 0, 0, 0, 0, 0], "atoms from AlH3(N(CH3)3) alone, in one dose after a long exposure of the clean face": [1500, 27000, 300000, 2300000, 12000000, 11000000, 11000000], "at_300_°C_where_the_cycles_give_no_growth": {"left_on_each_nm2": {"O*": 16, "Al*": 14, "AlO*": 5.5}}}, "rev-vdW-DF2, if every adsorbate crowds every other": {"50 to 250 °C": "no growth of RuAl, with solid Al2O3 favoured; the co-reactant by itself, from the clean face, goes on depositing its own metal", "275 °C": "the cycles deposit an excess of the co-reactant's metal, with solid Al2O3 favoured; the co-reactant by itself, from the clean face, goes on depositing its own metal", "300 to 350 °C": "the cycles deposit an excess of the co-reactant's metal, off the film's composition, with solid Al2O3 favoured; the co-reactant by itself, from the clean face, goes on depositing its own metal", "375 °C": "the cycles deposit an excess of the co-reactant's metal, off the film's composition; the co-reactant by itself, from the clean face, goes on depositing its own metal", "400 to 625 °C": "no growth of RuAl, with solid Al2O3 favoured; the co-reactant by itself, from the clean face, goes on depositing its own metal", "650 °C": "the cycles deposit an excess of the co-reactant's metal, off the film's composition; the co-reactant by itself, from the clean face, goes on depositing its own metal"}}, "one_simulated_cycle": {"about": "Cycle 6 of rev-vdW-DF2's simulation at 225 °C, on each nm². Only the largest amounts are given.", "doses": [{"dose": "RuO4", "gases_given_off_less_taken_up": {"RuO4(g)": -0.61, "H2(g)": 0.0058}, "left_after_its_purge": {"O*": 16, "Al*": 14, "AlO*": 5.5, "RuO4*": 0.077}, "change_in_solids": {"Al(s)": -2.6, "RuAl6(s)": 0.33, "Ru4Al13(s)": 0.052}}, {"dose": "AlH3(N(CH3)3)", "gases_given_off_less_taken_up": {"H2(g)": 1700000, "N(CH3)3(g)": 1100000, "AlH3(N(CH3)3)(g)": -1100000, "H2O(g)": 2.5}, "left_after_its_purge": {"Al*": 14, "O*": 14, "AlO*": 5.5}, "change_in_solids": {"Al(s)": 1100000, "RuAl6(s)": 0.054}}]}, "simulated_window_up_to_400_°C": {"rev-vdW-DF2": "none", "r²SCAN+rVV10": "none", "optB88-vdW": "none", "RPBE": "none", "agreement": "No functional has one.", "rev-vdW-DF2, if every adsorbate crowds every other": "none"}}